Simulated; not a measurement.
{"formula": "Hf2FePd", "space_group": "P4/mmm", "property": "optical response and colour of a metal", "method": {"name": "r²SCAN", "program": "dft", "known_error": "In our tests on 21 metals, its reflectance near 633 nm missed the measured one by 4 percentage points in the median, but by 19 to 28 in copper, TiN and AuAl₂, and in an earlier test by 38 in VN."}, "notes": ["The spectrum is that of independent particles, without local fields or spin–orbit coupling. The free electrons' damping isn't calculated, but taken as 0.1 eV. The transitions between bands are smeared by 0.1 eV, and their lifetimes, which would smooth peaks and dips, are left out.", "A reflectance is a flat surface's at normal incidence, and the colour is that of its mirror reflection in daylight. They and ε are means over polarisations. The film is free-standing and has that mean ε, and the sunlight is AM1.5G. The sphere is far smaller than the wavelength, and a value for a range is a mean over photon energy.", "These are the figures of the magnetic order that is given, and can change much with that order. The plasma energy and colour can be far off if the moments are false.", "The lowest plasmon is taken as the first energy at which ε₁ rises through zero with an ε₂ under 2, or under 5 if that zero is sharp. The strongest peak of energy loss can lie far higher. Over 8 eV ε₁ often grazes zero, so the plasmon can be many eV wide, and another zero could have counted. Its energy hasn't been tested against measurement.", "The remaining notes are on the crystal's structure and ground state.", "r²SCAN puts the magnetic metals Cr, Fe and Co too low in energy beside many of their compounds, so one that has been made can seem unstable, most of all where that element is among its competing phases.", "r²SCAN can give a metal moments that are too large, or that the real one lacks, and can choose the wrong order."], "structure": {"cell": {"a": 3.209, "c": 6.596}, "sites": [["Hf", "2g", 0, 0, 0.2332], ["Fe", "1c", 0.5, 0.5, 0], ["Pd", "1d", 0.5, 0.5, 0.5]], "relaxed_in": "r²SCAN", "starting_structure": "a calculated one from the Alexandria database"}, "values": {"unscreened_plasma_energy_of_free_electrons_eV": 4.31, "least_unscreened_plasma_energy_over_polarisations_eV": 2.84, "polarisation_of_plasmon_and_onset": "across c", "lowest_plasmon_eV": 12.83, "interband_onset_eV": null, "reflectance_percent": {"450 nm": 48, "550 nm": 46, "633 nm": 50, "650 nm": 51}, "permittivity_at_633_nm": {"ε1": -0.63, "ε2": 16}, "interband_ε2": {"0.5 eV": 76, "0.75 eV": 54, "1 eV": 31, "1.25 eV": 20, "1.5 eV": 17, "2 eV": 15, "3 eV": 13, "5 eV": 11}, "plasmonic_quality_−ε1/ε2_at_633_nm": 0.04, "colour_CIELAB": {"L*": 74, "a*": 1, "b*": -1, "C*": 1}, "sunlight_absorbed_by_an_opaque_piece_percent": 42, "daylight_through_a_10_nm_film_percent": 30, "width_of_hyperbolic_range_eV": 0.0, "absorption_of_a_small_sphere_in_water_um2_per_um3": {"400 to 700 nm": 17, "700 to 1350 nm": 6.9}, "mean_interband_ε2_from_800_to_2500_nm": 36}, "ground_state": {"method": "r²SCAN", "program": "dft", "energy_above_hull_meV_per_atom": 44, "magnetic_order": "antiferromagnetic"}, "notes_on_the_results": {"notes": ["The free electrons' plasma energy is 4.31 eV (4.9 across c and 2.8 along c). The plasmon is given for light polarised across c, where the crystal conducts best. That polarisation's ε₁ first rises through zero at 1.74 eV, but with an ε₂ of 17 that is too damped to count as a plasmon. The lowest zero that is sharp, or has little loss, is the plasmon at 12.83 eV.", "For light polarised across c, the ε₂ of the transitions between bands is already over 1 at 0.3 eV, the lowest energy that is looked at, so no onset is given. A clear window, in which it stays under 1 just above the plasmon, is looked for only where the plasmon lies under 5 eV.", "At 633 nm, by axis, ε is −1.2 + 18i across c and 0.59 + 11i along c. Depending on the polarisation, it reflects 54% across c and 43% along c, a contrast of 11 points.", "The absorption of a small sphere of it in water has no strong, clear peak between 0.5 and 5 eV, but rises to 41 μm² per μm³ by 5 eV. The sphere's plasmon needs ε₁ near −3.5 and a small ε₂.", "From 2.56 eV to 3.11 eV, ε₁ is negative for one polarisation and positive for another, and that is the widest of several such stretches. But to count as hyperbolic it has to be larger in size than ε₂ in both, and no such range is 0.05 eV wide. Within that stretch it comes nearest at 3.00 eV, where ε is −0.49 + 12i across c and 0.73 + 15i along c."]}, "run_times": {"this_property": ["r²SCAN single point with independent-particle optics (8 atoms, 1,734 k-points, 867-point k-mesh for the optics, 169 bands, k·p interpolation between the k-points, spin-polarised): 2.3 min on 16 vCPUs (AMD EPYC)."]}}